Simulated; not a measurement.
{"formula": "Y2FeRhAl4", "space_group": "Amm2", "property": "electric field gradients and quadrupole couplings", "method": {"name": "r²SCAN", "program": "dft", "known_error": "In our tests on 74 crystals, none a known magnet or with a U, 83 quadrupole couplings lay typically 10% from the measured ones, but small ones can be far off, and in four salts with nearly degenerate d orbitals Fe's Mössbauer splittings were mostly 1.6 to 3 times too large."}, "notes": ["The gradients are for atoms at rest. Vzz is the tensor's principal value of largest size. A coupling is the size of eQVzz/h, for the isotope's tabulated quadrupole moment Q (Stone, IAEA, INDC(NDS)-0833, 2021). A site's number counts its element's sites in the structure's order.", "The gradients are those of the magnetic state, whose order, uneven filling of the orbitals or slight distortion can give a site a gradient or an asymmetry that the structure's symmetry forbids. Where it makes a site's atoms differ, the largest is given. An NQR line leaves out the hyperfine field of that order, which would split it.", "The remaining notes are on the crystal's structure and ground state.", "r²SCAN puts the magnetic metals Cr, Fe and Co too low in energy beside many of their compounds, so one that has been made can seem unstable, most of all where that element is among its competing phases.", "r²SCAN can give a metal moments that are too large, or that the real one lacks, and can choose the wrong order."], "caution": "Some of these results are doubtful; see the notes after them.", "values": {"sites": {"Y1": {"Vzz_1e21_V_per_m2": 6.25, "asymmetry": 0.71}, "Y2": {"Vzz_1e21_V_per_m2": -8.07, "asymmetry": 0.61}, "Fe": {"Vzz_1e21_V_per_m2": -2.48, "asymmetry": 0.04}, "Rh": {"Vzz_1e21_V_per_m2": -1.76, "asymmetry": 0.19}, "Al1": {"Vzz_1e21_V_per_m2": 2.11, "asymmetry": 0.17, "Vzz_axis": "along c", "isotope": "27Al", "quadrupole_coupling_size_MHz": 7.49, "highest_NQR_line_MHz": 2.23}, "Al2": {"Vzz_1e21_V_per_m2": 2.28, "asymmetry": 0.21, "Vzz_axis": "along c", "isotope": "27Al", "quadrupole_coupling_size_MHz": 8.1, "highest_NQR_line_MHz": 2.41}}}, "structure": {"cell": {"a": 7.041, "b": 4.121, "c": 10.28}, "sites": [["Y", "2a", 0, 0, 0], ["Y", "2b", 0.5, 0, 0.1311], ["Fe", "2a", 0, 0, 0.2779], ["Rh", "2b", 0.5, 0, 0.854], ["Al", "4c", 0.1936, 0, 0.7199], ["Al", "4c", 0.3041, 0, 0.4122]], "relaxed_in": "r²SCAN", "starting_structure": "a calculated one from the Open Quantum Materials Database"}, "ground_state": {"method": "r²SCAN", "program": "dft", "energy_above_hull_meV_per_atom": 72, "magnetic_order": "antiferromagnetic"}, "notes_on_the_results": {"notes": ["By Löwdin's projections, Al1's p orbital along the axis of Vzz holds 0.76 electrons, and the two across it 0.84 each on average; Al2's p orbital along the axis of Vzz holds 0.73 electrons, and the two across it 0.80 each on average. These counts move charge from anions to cations, so they compare only between sites with like neighbours, and to about 0.03 electron. In our tests an imbalance of under 0.2 electron followed the gradient poorly.", "At Y1, Y2, Fe and Rh, a coarser mesh of k-points may change the gradient by up to a quarter, or by 0.04 × 10²¹ V/m² where it is small.", "The remaining notes are on the crystal's structure and ground state.", "A non-collinear magnetic order, of which none was calculated, is likely to be lower."]}, "run_times": {"this_property": ["r²SCAN single point with electric field gradients, 2 runs (16 atoms, spin-polarised): 44 s (324 k-points) and 96 s (768 k-points) on 16 vCPUs (AMD EPYC).", "r²SCAN single point (16 atoms, 324 k-points, spin-polarised): 55 s on 16 vCPUs (AMD EPYC).", "Together these used 52 vCPU-minutes."]}}